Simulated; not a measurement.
{"formula": "Ti2(PO4)3", "space_group": "R-3c", "property": "Bader charges", "method": {"name": "r²SCAN, with Bader's analysis of the density", "program": "our DFT code", "known_error": "In our tests on over 100 crystals, our DFT code's and VASP's mean charges of an element differed by 0.01 e in the median, and by about 0.3 e at most, in perchlorates, where our DFT code's match a calculation with all the electrons."}, "notes": ["A Bader charge is not an oxidation state: in a salt it's usually smaller, and in an alloy it also counts how the atoms share the space.", "Our own script averages the atoms' charges, and gives any maximum of the density on a bond between two like atoms of a non-metal or metalloid to those atoms.", "Electrons between the atoms, as in an electride, count as an atom's unless the density has a maximum there.", "The remaining notes are on the crystal's structure and ground state.", "r²SCAN can give a metal moments that are too large, or that the real one lacks, and can choose the wrong order."], "caution": "The crystal's structure or ground state is in some doubt; see the notes after the results.", "structure": {"cell": {"a": 8.575, "c": 21.917}, "sites": [["Ti", "12c", 0, 0, 0.1409], ["P", "18e", 0.2816, 0, 0.25], ["O", "36f", 0.0312, 0.1964, 0.1937], ["O", "36f", 0.0314, 0.1989, 0.9076]], "relaxed_in": "r²SCAN", "starting_structure": "a calculated one from the Materials Project"}, "values": {"mean_charges_e": {"Ti": 2.49, "P": 3.92, "O": -1.39}, "mean_basin_volumes_Å3": {"Ti": 6.7, "P": 2.8, "O": 16.2}}, "ground_state": {"method": "r²SCAN", "program": "our DFT code", "energy_above_hull_meV_per_atom": 55, "magnetic_order": "ferromagnetic", "kind_of_order_is_decided_in_this_method": false}, "notes_on_the_results": {"notes": ["The basins leave out 7% of the cell, where the density is under 0.001 electrons per bohr³.", "The remaining notes are on the crystal's structure and ground state.", "The magnetic order is undecided, since the lowest states are too close to rank with confidence.", "The ground state's Fermi level lies about 0.2 eV below a gap of about 3.1 eV, with 2 holes between them for every 34 atoms. The crystal's carriers and moments are those of holes in its anions' p bands. A functional without exact exchange spreads such holes too far, and so can a hybrid on the same symmetric structure. A real crystal would probably trap them, on single anions or in bonds between two, and not be a magnetic metal."]}, "run_times": {"this_property": ["Our DFT code, r²SCAN single point with Bader charges (34 atoms, 6×6×6 k-mesh, spin-polarised): 85 s on 16 vCPUs (AMD EPYC)."]}}